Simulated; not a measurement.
{"material": "amorphous Si₇₇Zr₂₃ oxide", "family": "silicate glasses and oxynitrides", "design": {"base": "Si", "second": "Zr", "second_percent": 23, "third": null, "third_percent": 0, "fourth": null, "fourth_percent": 0, "nitrogen": 0}, "nominal_atomic_percent": {"O": 66.67, "Si": 25.67, "Zr": 7.67}, "method": "The learned potential PET-MAD-S 1.6 cooled 6 melts of about 102 atoms (starting temperature 4000 to 4400 K) at 88 to 98 K/ps, with its pressure corrected to DFT's, to 45% of their starting temperature, and then to 300 K in a few ps. r²SCAN+rVV10 then relaxed each glass's atoms and volume at 0 K. Springs kept the hot anions from pairing. So fast a quench leaves more disorder than a real glass has, and the composition may really crystallise or unmix. VASP then calculated the cells in r²SCAN+rVV10 at one k-point, without spin. A cell counts as relaxed if no force is over 0.15 eV/Å. A learned potential proposes how the ions follow a strain or a field, and directions in which it slides are pinned. That can leave one cell's modulus a fifth too high. The moduli are Voigt's averages, an upper bound. Neighbours are counted within 1.32 times the cation's usual distance to its three nearest anions, and their means are over the cations. The mean bond length averages each kind of bond's median. The formation energy is from the elements' crystals and molecules, whose runs had their own cutoff and k-meshes, with no correction. The electrons' responses are plain r²SCAN's. The spectrum is of independent electrons on a finer mesh, with the empty bands raised by HSE06's shift. Tauc's line is fitted where α is 30,000 to 200,000 per cm, and no gap is given where it ends well below the cells' lowest transitions. The index is at 633 nm, from ε∞ in a finite field, with that spectrum's dispersion.", "check_against_measurements": {"summary": "Against measurements on dense films and bulk glasses of oxides and oxynitrides, this method's mean error, and its root-mean-square error in a change, were: density 1% low and 5% (45 cases); Young's modulus 18% low and 21% (29 cases); index 1% high and 3% (34 cases); dielectric constant κ 3% low and 37% (76 cases); Tauc gap 13% low and 23% (31 cases, and 1 with no value). Over amorphous materials of all sorts, they were 1% high and 2% for 50 bond lengths, and 1% high and 13% for 53 coordination numbers. No formation energy or thermal conductivity was compared.", "properties": {"density": {"bar": "met", "least_change_taken_as_resolved": "12%"}, "Young's modulus": {"bar": "missed, with an error in a change of 21% (23% among films), against a bar of 11% and 64% for predicting no change", "least_change_taken_as_resolved": "26%"}, "refractive index": {"bar": "missed, with an error in a change of 4.1% among films, against a bar of 3.5% and 19% for predicting no change", "least_change_taken_as_resolved": "7%"}, "dielectric constant κ": {"bar": "missed, with an error in a change of 37% (45% among films), against a bar of 15% and 90% for predicting no change", "least_change_taken_as_resolved": "57%"}, "Tauc gap": {"bar": "missed, with an error in a change of 23%, against a bar of 9% and 39% for predicting no change", "least_change_taken_as_resolved": "26%"}, "mean bond length": {"bar": "missed, with an error in a change of 2.7% among films, against a bar of 2% and 22% for predicting no change", "least_change_taken_as_resolved": "4%"}, "mean coordination number": {"bar": "missed, with an error in a change of 13% (15% among films), against a bar of 10% and 69% for predicting no change", "least_change_taken_as_resolved": "17%"}}}, "density_g_per_cm3": {"mean": 2.885, "standard_error": 0.039, "cells": 6}, "youngs_modulus_gpa": {"mean": 70.556, "standard_error": 2.167, "cells": 6}, "refractive_index": {"mean": 1.604, "standard_error": 0.006, "cells": 4}, "static_dielectric_constant": {"mean": 5.91, "standard_error": 0.213, "cells": 4}, "tauc_gap_ev": {"mean": 5.985, "standard_error": 0.06, "cells": 4}, "mean_coordination": {"mean": 4.35, "standard_error": 0.022, "cells": 6}, "mean_bond_length_angstrom": {"mean": 1.746, "standard_error": 0.006, "cells": 6}, "formation_energy_ev_per_atom": {"mean": -3.097, "standard_error": 0.005, "cells": 6}, "reuss_lower_bound_on_youngs_modulus_gpa": 61.78, "neighbours": {"O": {"Si": {"number": 1.537, "median_distance_angstrom": 1.621}, "Zr": {"number": 0.638, "median_distance_angstrom": 2.049}}, "Si": {"O": {"number": 4.0, "median_distance_angstrom": 1.621}}, "Zr": {"O": {"number": 5.511, "median_distance_angstrom": 2.049}}}, "spectrum": {"note": "Near and below the gap it includes the defect states that so fast a quench leaves.", "photon_energy_ev": [5.0, 5.5, 6.0, 6.5, 7.0, 7.5, 8.0, 8.5, 9.0], "epsilon_2": [0.0, 0.0, 0.021, 0.187, 0.665, 1.226, 1.433, 1.534, 1.537]}, "notes_on_the_results": {"remarks": ["HSE06's highest filled and lowest empty levels at Γ, which may be a defect's, lie 5.91, 5.87, 6.07, 5.64 eV apart in the cells. It puts the six levels on each side of the gap 1.22 eV further apart, on average, than r²SCAN does.", "Tauc's line is fitted to the cells' mean r²SCAN spectrum of independent electrons, raised by that much, where α is 30,000 to 200,000 cm⁻¹. α first reaches 10,000 cm⁻¹ at 6.20 eV and 100,000 cm⁻¹ at 6.90 eV.", "The cells' own indices are 1.600, 1.596, 1.598, 1.620, and those cells' mean density is 2.838 g/cm³."]}, "run_times": ["melt and quench on the learned potential PET-MAD-S 1.6 (with VASP's single points, to correct its pressure), 6 runs (99 to 102 atoms): 2,822 to 5,950 s each on 4 vCPUs (AMD EPYC, Intel Xeon).", "r²SCAN+rVV10 relaxation in VASP, 6 runs (99 to 102 atoms): 249 to 680 s each on 16 vCPUs (AMD EPYC, Intel Xeon).", "r²SCAN response to a field in VASP, 4 runs (99 to 102 atoms): 1,179 to 1,832 s each on 16 vCPUs (AMD EPYC, Intel Xeon).", "r²SCAN+rVV10 force constants in VASP, 4 runs (99 to 102 atoms): 522 to 751 s each on 16 vCPUs (AMD EPYC).", "r²SCAN+rVV10 elastic constants in VASP, 6 runs (99 to 102 atoms): 928 to 1,201 s each on 16 vCPUs (AMD EPYC).", "HSE06 levels in VASP, 4 runs (99 to 102 atoms): 134 to 236 s each on 16 vCPUs (AMD EPYC, Intel Xeon).", "r²SCAN optical spectrum in VASP, 4 runs (99 to 102 atoms): 450 to 854 s each on 16 vCPUs (AMD EPYC, Intel Xeon).", "r²SCAN response to a field in VASP (again, by damped steps, as the Born charges had missed their sum rule), 2 runs (102 atoms): 1,486 to 1,832 s each on 16 vCPUs (AMD EPYC, Intel Xeon)."]}